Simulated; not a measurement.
{"formula": "AgPdIrF6", "space_group": "P4_2nm", "property": "magnetic ground state among collinear orders", "method": {"name": "r²SCAN", "program": "dft", "known_error": "On insulators without a U in our tests, it told rightly whether a magnet has a net moment or is an antiferromagnet in 124 of 135, missed measured ordered moments by 0.4 μB on average, and gave an order to 9 of 22 that really have none. Its competing phases and elements may have used any of our builds. Put on one zero, their energies agreed within 0.13 meV per atom in nine of ten, but about one magnetic run in fifty ended in another state."}, "notes": ["The moments are spins alone, and a site's is that within a sphere whose radius is about 0.4 of its atom's shortest bond.", "A label such as F1 counts that element's sites, in the structure's order.", "The values with spin–orbit coupling rest on a further run, with no atom moved and the spins started along c. All the others leave it out.", "The ground state's band edges weren't searched for again with spin–orbit coupling, so its gap with that may be too wide. The ground state's two gaps alone don't show whether spin–orbit coupling has inverted the bands.", "With spin–orbit coupling a gap in r²SCAN is usually too narrow, unless the bands are inverted, so it needn't be nearer the real one than the gap without."], "caution": "Some of these results are doubtful; see the notes after them.", "structure": {"cell": {"a": 5.001, "c": 10.388}, "sites": [["Ag", "2a", 0, 0, 0], ["Pd", "2a", 0, 0, 0.3293], ["Ir", "2a", 0, 0, 0.6661], ["F", "4c", 0.1745, 0.1745, 0.5137], ["F", "4c", 0.1878, 0.1878, 0.8119], ["F", "4c", 0.2166, 0.2166, 0.171]], "relaxed_in": "r²SCAN", "starting_structure": "a calculated one from the Alexandria database"}, "values": {"magnetic_order": "antiferromagnetic", "kind_of_order_is_decided_in_this_method": true, "net_moment_μB_per_formula_unit": 0.0, "site_moments_μB": {"Pd": [1.29, -1.29], "F1": [0.05, -0.05], "F2": [0.05, -0.05], "F3": [0.06, -0.06]}, "with_spin_orbit": {"sizes_of_spin_moments_μB": {"Pd": 1.27}}, "without_it_on_the_same_k_points": {"sizes_of_spin_moments_μB": {"Pd": 1.29}}, "list_of_orders": [{"order": "the ground state's order (spins opposed in half of the Pd–Pd pairs at 5.00 Å and half at 6.28 Å)", "energy_meV_per_magnetic_atom": -16.6}, {"order": "spins opposed in all of the Pd–Pd pairs at 5.00 Å and half at 6.28 Å", "energy_meV_per_magnetic_atom": -6.2}, {"order": "spins opposed in none of the Pd–Pd pairs at 5.00 Å and all at 6.28 Å", "energy_meV_per_magnetic_atom": -4.6}, {"order": "spins opposed in none of the Pd–Pd pairs at 5.00 Å and half at 6.28 Å", "energy_meV_per_magnetic_atom": -2.3}, {"order": "parallel spins", "energy_meV_per_magnetic_atom": 0}]}, "ground_state": {"method": "r²SCAN", "program": "dft", "energy_above_hull_meV_per_atom": 58}, "notes_on_the_results": {"notes": ["By their coarse meshes of k-points, the list's energies can be several meV off.", "Spins are opposed in half of the Pd–Pd pairs at 5.00 Å and in half at 6.28 Å. The spins form (100) layers 2.5 Å apart, two up and two down.", "This is the lowest state found from eight collinear starts. The list's distances and energies, per Pd, are from rougher runs with fewer k-points, on the structure relaxed from parallel spins. With the full k-points, and relaxed only where that promised a gain, this state lies 16.7 meV per Pd below parallel spins. Relaxing this order promised next to no gain, so its structure is the one to which the parallel start relaxed. The list leaves out further states, from +0.2 up.", "Without a U, the gap in r²SCAN of a compound with moments on an open d shell can be several times too narrow."]}}